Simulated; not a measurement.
{"formula": "Cs2Cu2MnCl6", "space_group": "C2/m", "property": "magnetic ordering temperature, exchange couplings and magnons", "method": {"name": "r²SCAN+U+rVV10 (U = 1.7 eV on Mn) fit to collinear orders' energies, with a classical Monte Carlo", "program": "The DFT code and UppASD 6.0.2", "known_error": "On oxides and fluorides with a U it was mostly too low, and came within a quarter of the measured ordering temperature for 7 of 9 in our first test but only 1 of 11 in a second, where it gave 0.1 to 2 times the measured one, and it was far too high for a ferromagnetic iodide."}, "notes": ["The couplings are from the energies of collinear orders, with the relaxed crystal held. 10 runs were made, in cells of up to 22 atoms. The k-meshes have 18 to 24 points.", "The magnons are from linear spin-wave theory without anisotropy.", "The Curie–Weiss temperature is much rougher than an ordering temperature, and can have the wrong sign where couplings compete.", "A coupling's neighbours are the number of such pairs that an atom of its first site has, on average.", "With the same couplings, quantum spins S would have mean-field and Curie–Weiss temperatures (S + 1)/S times as large as these classical ones.", "With a U the couplings and magnons may still be too strong. Classical spins order too low, which can hide that in the temperature.", "The remaining notes are on the crystal's structure and ground state.", "r²SCAN binds monovalent Cu in halides too weakly against divalent Cu and the metal, by 0.3 to 0.5 eV for each Cu atom in our tests against measurement. So it makes the real CuCl, CuBr and CuI unstable, and halides with less Cu too stable.", "In our tests on five chlorides and bromides, the gap in r²SCAN with a U was up to 1.5 eV too narrow.", "r²SCAN+U+rVV10 can choose the wrong magnetic order, or give one to a crystal that really has none."], "caution": "Some of these results are doubtful; see the notes after them.", "structure": {"cell": {"a": 12.643, "b": 7.307, "c": 7.529, "beta": 124.71}, "sites": [["Cs", "4i", 0.2417, 0, 0.7245], ["Cu", "4i", 0.4295, 0, 0.2898], ["Mn", "2a", 0, 0, 0], ["Cl", "4i", 0.2427, 0, 0.255], ["Cl", "8j", 0.002, 0.2377, 0.2469]], "relaxed_in": "r²SCAN+U+rVV10 (U = 1.7 eV on Mn)", "starting_structure": "a calculated one from the Alexandria database"}, "values": {"neel_temperature_K": 4.8, "mean_field_temperature_K": 10, "curie_weiss_temperature_K": -27, "model_keeps_the_order": true, "magnon_bandwidth_meV": 1.9, "fastest_magnon_speed_km_per_s": 1.5, "slowest_magnon_speed_km_per_s": 0.23, "mean_spins_with_what_they_induce_μB": {"Mn": 5.0}, "chief_couplings": [{"pair": "Mn–Mn", "distance_Å": 7.3, "neighbours": 4, "spins": "opposed", "J_meV": -0.64}, {"pair": "Mn–Mn", "distance_Å": 7.3, "neighbours": 2, "spins": "parallel", "J_meV": -0.57}, {"pair": "Mn–Mn", "distance_Å": 7.47, "neighbours": 4, "spins": "opposed", "J_meV": -0.57}, {"pair": "Mn–Mn", "distance_Å": 7.53, "neighbours": 2, "spins": "parallel", "J_meV": -0.53}]}, "ground_state": {"method": "r²SCAN+U+rVV10", "program": "dft", "energy_above_hull_meV_per_atom": 35, "magnetic_order": "antiferromagnetic"}, "notes_on_the_results": {"notes": ["They are fitted to E = −Σ J e·e over pairs of unit vectors, so a positive J favours parallel spins. There are 4 couplings, out to 7.5 Å, which take in those of longer bonds. The fit misses the energies by 0.06 meV per spin, where those energies span 4.8 meV per spin. So large a misfit could hide weak couplings that matter, so the results are rough.", "All of one atom's couplings add up to: Mn +2.60 meV. In such a sum each counts as positive where it favours this order. In the model, parallel spins lie 4.8 meV per spin above this order, with the structure held.", "In the model this order is stable against every small turn, so no spiral, canting or other order lies lower.", "Couplings that oppose this order cancel 46% of those that favour it. The Monte Carlo's figure is sensitive to errors in that share."]}, "run_times": {"this_property": ["r²SCAN+U+rVV10 single point, 10 runs (22 atoms, spin-polarised): from 9 s to 21 s (both of those: 18 k-points) on 16 vCPUs (Intel Xeon), summing to 2.4 min.", "UppASD, classical Heisenberg Monte Carlo temperature scan with the model's ground state and spin waves (2 spins and 12 couplings per cell, supercells of some thousands of spins): 18 s on 16 vCPUs (Intel Xeon).", "Together these used 43 vCPU-minutes."]}}